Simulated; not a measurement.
{"formula": "NdSmBr5", "space_group": "P2_1/m", "property": "magnetic ground state among collinear orders", "method": {"name": "r²SCAN+rVV10", "program": "our DFT code", "known_error": "On insulators without a U in our tests, it told rightly whether a magnet has a net moment or is an antiferromagnet in 124 of 135, missed measured ordered moments by 0.4 μB on average, and gave an order to 9 of 22 that really have none. Its competing phases and elements may have used any of our builds. Put on one zero, their energies agreed within 0.13 meV per atom in nine of ten, but about one magnetic run in fifty ended in another state."}, "notes": ["The moments are spins alone, and a site's is that within a sphere whose radius is about 0.4 of its atom's shortest bond.", "Nd and Sm are calculated as trivalent, with their 4f electrons held in the core, so those moments and levels are left out. Their PAW files are pslibrary's, regenerated with an added f projector that was set by agreement with VASP."], "caution": "Some of these results are doubtful; see the notes after them.", "structure": {"cell": {"a": 7.792, "b": 4.106, "c": 13.188, "beta": 89.36}, "sites": [["Nd", "2e", 0.0816, 0.25, 0.1607], ["Sm", "2e", 0.5783, 0.25, 0.6583], ["Br", "2e", 0.1509, 0.25, 0.9289], ["Br", "2e", 0.3098, 0.25, 0.4894], ["Br", "2e", 0.6624, 0.25, 0.2755], ["Br", "2e", 0.6446, 0.25, 0.8792], ["Br", "2e", 0.954, 0.25, 0.6759]], "relaxed_in": "r²SCAN+rVV10", "starting_structure": "a calculated one from the Alexandria database"}, "values": {"magnetic_order_without_4f_moments": "antiferromagnetic", "kind_of_order_is_decided_in_this_method": true, "net_moment_without_4f_moments_μB_per_formula_unit": 0.0, "site_moments_without_4f_moments_μB": {"Nd": [0.16, -0.16], "Sm": [0.17, -0.17]}, "list_of_orders": [{"order": "the ground state's order (spins opposed in none of the Sm–Sm pairs at 4.82 Å, all of the Nd–Nd pairs at 4.89 Å and all of the Nd–Sm pairs at 6.01 Å)", "energy_meV_per_magnetic_atom": -1.0}, {"order": "spins opposed in none of the Sm–Sm pairs at 4.82 Å, none of the Nd–Nd pairs at 4.89 Å and all of the Nd–Sm pairs at 6.01 Å", "energy_meV_per_magnetic_atom": -0.9}, {"order": "spins opposed in all of the Sm–Sm pairs at 4.82 Å, all of the Nd–Nd pairs at 4.89 Å and all of the Nd–Sm pairs at 6.01 Å", "energy_meV_per_magnetic_atom": -0.8}, {"order": "parallel spins", "energy_meV_per_magnetic_atom": 0}]}, "ground_state": {"method": "r²SCAN+rVV10", "program": "our DFT code", "energy_above_hull_meV_per_atom": 0}, "notes_on_the_results": {"notes": ["By their coarse meshes of k-points, the list's energies can be several meV off.", "Its only moments lie outside the 4f shells of Nd and Sm. The real crystal's order would be set by the 4f moments, which are left out.", "The crystal's strongest bonds, judged by their lengths, formed layers before its relaxation, and now form a three-dimensional network.", "Sm's empty 4f level may really lie below the conduction band, and narrow the gap. Sm is really divalent in salts such as its diiodide, but is held trivalent here. This crystal's salt-forming anions can't take three electrons from each Sm, so it may really hold Sm²⁺, with another gap, volume and energy, or lie above a mixture that does. Nd is really divalent in salts such as its diiodide, but is held trivalent here. This crystal's salt-forming anions can't take three electrons from each Nd, so it may really hold Nd²⁺, with another gap, volume and energy, or lie above a mixture that does.", "Spins are parallel out to 4.82 Å, and opposed in all of the Nd–Nd pairs at 4.89 Å and in all of the Nd–Sm pairs at 6.01 Å. The spins form (1 0 −2) layers 2.5 Å apart, two up and two down.", "This is the lowest state found from 24 collinear starts. The list's distances and energies, per Nd or Sm atom, are from rougher runs with fewer k-points, on the structure relaxed from parallel spins. With the full k-points, and relaxed only where that promised a gain, this state lies 1.0 meV per Nd or Sm atom below parallel spins. Relaxing this order promised next to no gain, so its structure is the one to which the parallel start relaxed. The list leaves out further states, from −0.8 up."]}}